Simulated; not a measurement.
{"formula": "Cu2VO3(AsO4)", "space_group": "Cm", "property": "electronic permittivity and Born charges", "method": {"name": "HSE06 perturbation theory, with the ions held, on the structure from r²SCAN, in its magnetic order", "program": "dft", "known_error": "In our tests of HSE06 on 15 magnetic insulators, beside four in which it gave no value or didn't finish, the electronic permittivity was typically 6% from the measured one, and no crystal's mean error was much over 10%, except in two compounds of Eu, whose values were 20 and 51% too high."}, "notes": ["The indices and the reflectance, at normal incidence, hold well below the gap and above the vibrations, and the polarisability is by Clausius and Mossotti's relation. A single permittivity is a mean over directions, and the single index and the reflectance follow from the mean electronic permittivity. The principal indices are listed lowest first, and the birefringence is their spread.", "Tensors have x along a and y in the plane of a and b, and a Born tensor is that of the atom at its site's listed position, with a row for each direction of the field. An element's sites are numbered in the structure's order.", "The structure's stability wasn't tested in HSE06.", "The remaining notes are on the crystal's structure and ground state.", "r²SCAN can choose the wrong magnetic order, or give one to a crystal that really has none."], "caution": "Some of these results are doubtful; see the notes after them.", "values": {"electronic_permittivity": 3.83, "refractive_index": 1.96, "principal_refractive_indices": [1.835, 2.011, 2.02], "birefringence": 0.185, "reflectance_below_the_gap": 0.105, "electronic_polarisability_Å3_per_formula_unit": 16.1, "electronic_permittivity_tensor": [[3.46, 0, 0.24], [0, 4.05, 0], [0.24, 0, 3.99]], "born_charges_e": [{"site": "Cu", "mean": 2.39, "tensor": [[1.88, 0, 0.26], [-0.01, 2.79, -0.12], [0.36, -0.2, 2.5]]}, {"site": "V", "mean": 4.43, "tensor": [[4.23, 0, 0.06], [0, 4.39, 0], [-0.02, 0, 4.67]]}, {"site": "As", "mean": 4.17, "tensor": [[4.66, 0, 0.04], [0, 3.79, 0], [-0.25, 0, 4.05]]}, {"site": "O1", "mean": -2.11, "tensor": [[-1.76, 0, -1.31], [0, -1.41, 0], [-1.34, 0, -3.14]]}, {"site": "O2", "mean": -2.24, "tensor": [[-4.6, 0, 1.05], [0, -0.89, 0], [1.16, 0, -1.23]]}, {"site": "O3", "mean": -1.95, "tensor": [[-1.38, 0, -0.67], [0, -1.82, 0], [-0.4, 0, -2.65]]}, {"site": "O4", "mean": -1.77, "tensor": [[-1.61, -0.03, 0.03], [-0.08, -2.1, -0.53], [-0.01, -0.71, -1.62]]}, {"site": "O5", "mean": -1.77, "tensor": [[-0.85, 0.1, 0.11], [0.1, -2.73, -1.48], [0.07, -1.51, -1.73]]}]}, "structure": {"cell": {"a": 7.316, "b": 8.199, "c": 4.986, "beta": 111.84}, "sites": [["Cu", "4b", 0, 0.184, 0], ["V", "2a", 0.3165, 0, 0.5581], ["As", "2a", 0.7281, 0, 0.3752], ["O", "2a", 0.1005, 0, 0.2468], ["O", "2a", 0.5118, 0, 0.4332], ["O", "2a", 0.9092, 0, 0.7094], ["O", "4b", 0.2277, 0.3289, 0.1892], ["O", "4b", 0.3279, 0.1642, 0.7586]], "relaxed_in": "r²SCAN", "starting_structure": "a calculated one from the Open Quantum Materials Database"}, "ground_state": {"method": "r²SCAN", "program": "dft", "energy_above_hull_meV_per_atom": 10, "magnetic_order": "antiferromagnetic"}, "notes_on_the_results": {"notes": ["Where the gap without exact exchange is narrow or closed, as it is here, HSE06's electronic permittivity can be far off.", "The remaining notes are on the crystal's structure and ground state.", "The crystal's relaxation moved far from the starting structure.", "Without a U, the gap in r²SCAN of a compound with moments on an open d shell can be several times too narrow."]}, "run_times": {"this_property": ["HSE06 single point (22 atoms, 36 k-points, spin-polarised): 1.7 min on 16 vCPUs (AMD EPYC).", "HSE06 DFPT permittivity and Born charges with their ground state (22 atoms, 36 k-points, further k-points of its own for the field's response, spin-polarised): 8.6 min on 32 vCPUs (AMD EPYC).", "Together these used 5.0 vCPU-hours."]}}